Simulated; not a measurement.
{"formula": "Na2PbInCl5", "space_group": "Cmc2_1", "property": "electric field gradients and quadrupole couplings", "method": {"name": "r²SCAN+rVV10", "program": "dft", "known_error": "In our tests on 74 crystals, 83 quadrupole couplings of various elements lay typically 10% from the measured ones, and within 25% four times in five, though small ones can be far off."}, "notes": ["The gradients are for atoms at rest. Vzz is the tensor's principal value of largest size. A coupling is the size of eQVzz/h, for the isotope's tabulated quadrupole moment Q (Stone, IAEA, INDC(NDS)-0833, 2021). A site's number counts its element's sites in the structure's order.", "Spin–orbit coupling is left out, which can move the gradients at and beside Pb and In. In our tests it moved some heavy elements' by next to nothing, and Bi's in Bi₂Se₃ by over half.", "We haven't compared a gradient at Pb with measurement, so the known error doesn't cover it.", "The remaining notes are on the crystal's structure and ground state.", "Without spin–orbit coupling, the gap in r²SCAN+rVV10 of a halide of Tl or Pb is typically about 10% too narrow."], "caution": "Some of these results are doubtful; see the notes after them.", "values": {"sites": {"Na1": {"Vzz_1e21_V_per_m2": 1.1, "asymmetry": 0.2, "isotope": "23Na", "quadrupole_coupling_size_MHz": 2.76, "highest_NQR_line_MHz": 1.39}, "Na2": {"Vzz_1e21_V_per_m2": 0.28, "asymmetry": 0.94, "isotope": "23Na", "quadrupole_coupling_size_MHz": 0.699, "highest_NQR_line_MHz": 0.397}, "Pb": {"Vzz_1e21_V_per_m2": -3.77, "asymmetry": 0.17}, "In": {"Vzz_1e21_V_per_m2": -4.86, "asymmetry": 0.94, "isotope": "115In", "quadrupole_coupling_size_MHz": 90.8, "highest_NQR_line_MHz": 14.0}, "Cl1": {"Vzz_1e21_V_per_m2": 2.84, "asymmetry": 0.83, "Vzz_axis": "at 66° to its shortest bond (to Na)", "isotope": "35Cl", "quadrupole_coupling_size_MHz": 5.61, "highest_NQR_line_MHz": 3.11}, "Cl2": {"Vzz_1e21_V_per_m2": -3.15, "asymmetry": 0.31, "Vzz_axis": "at 85° to its shortest bond (to Pb)", "isotope": "35Cl", "quadrupole_coupling_size_MHz": 6.22, "highest_NQR_line_MHz": 3.16}, "Cl3": {"Vzz_1e21_V_per_m2": -4.31, "asymmetry": 0.48, "Vzz_axis": "at 55° to its shortest bond (to Na)", "isotope": "35Cl", "quadrupole_coupling_size_MHz": 8.51, "highest_NQR_line_MHz": 4.42}, "Cl4": {"Vzz_1e21_V_per_m2": 6.02, "asymmetry": 0.17, "Vzz_axis": "at 90° to its shortest bond (to Na)", "isotope": "35Cl", "quadrupole_coupling_size_MHz": 11.9, "highest_NQR_line_MHz": 5.98}, "Cl5": {"Vzz_1e21_V_per_m2": -2.32, "asymmetry": 0.04, "Vzz_axis": "along c", "isotope": "35Cl", "quadrupole_coupling_size_MHz": 4.59, "highest_NQR_line_MHz": 2.29}}}, "structure": {"cell": {"a": 3.963, "b": 17.501, "c": 14.811}, "sites": [["Na", "4a", 0, 0.0089, 0], ["Na", "4a", 0, 0.1693, 0.4206], ["Pb", "4a", 0, 0.2912, 0.6243], ["In", "4a", 0, 0.4235, 0.2465], ["Cl", "4a", 0, 0.1265, 0.6067], ["Cl", "4a", 0, 0.2111, 0.978], ["Cl", "4a", 0, 0.2344, 0.2575], ["Cl", "4a", 0, 0.4524, 0.6213], ["Cl", "4a", 0, 0.439, 0.8987]], "relaxed_in": "r²SCAN+rVV10", "starting_structure": "a calculated one from the Alexandria database"}, "ground_state": {"method": "r²SCAN+rVV10", "program": "dft", "energy_above_hull_meV_per_atom": 93, "magnetic_order": "none"}, "notes_on_the_results": {"notes": ["By Löwdin's projections, Cl2's p orbital along the axis of Vzz holds 1.92 electrons, and the two across it 1.82 each on average; Cl3's p orbital along the axis of Vzz holds 1.90 electrons, and the two across it 1.80 each on average; Cl4's p orbital along the axis of Vzz holds 1.75 electrons, and the two across it 1.91 each on average. These counts move charge from anions to cations, so they compare only between sites with like neighbours, and to about 0.03 electron. In our tests an imbalance of under 0.2 electron followed the gradient poorly.", "Where the asymmetry is near 1, Vzz's sign and axis say little."]}, "run_times": {"this_property": ["r²SCAN+rVV10 single point with electric field gradients (18 atoms, 96 k-points): 12 s on 16 vCPUs (AMD EPYC).", "r²SCAN+rVV10 single point (18 atoms, 96 k-points): 34 s on 16 vCPUs (Intel Xeon).", "Together these used 12 vCPU-minutes."]}}